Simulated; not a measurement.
{"formula": "HfZr2Ni2Pd2Sb4", "space_group": "Pm", "property": "band gap", "method": {"name": "HSE06, without phonons or spin–orbit coupling, but for the values that name the coupling", "program": "dft", "known_error": "In our tests HSE06 closed several narrow gaps, of up to 0.3 eV, and an optical one of 0.75 eV. A zero can also be false where the real crystal has a lower symmetry."}, "values": {"band_gap_eV": 0.0, "band_gap_with_spin_orbit_eV": 0.0}, "structure": {"cell": {"a": 6.906, "b": 4.136, "c": 7.675, "beta": 90.12}, "sites": [["Hf", "1a", 0, 0, 0], ["Zr", "1b", 0.0639, 0.5, 0.5877], ["Zr", "1b", 0.5406, 0.5, 0.4967], ["Ni", "1a", 0.9191, 0, 0.3491], ["Ni", "1b", 0.1368, 0.5, 0.2335], ["Pd", "1a", 0.3651, 0, 0.7233], ["Pd", "1b", 0.6812, 0.5, 0.8631], ["Sb", "1a", 0.2864, 0, 0.3673], ["Sb", "1a", 0.7799, 0, 0.6642], ["Sb", "1b", 0.2883, 0.5, 0.929], ["Sb", "1b", 0.7659, 0.5, 0.194]], "relaxed_in": "r²SCAN", "starting_structure": "a calculated one from the Open Quantum Materials Database"}, "ground_state": {"method": "r²SCAN", "program": "dft", "energy_above_hull_meV_per_atom": 121, "band_gap_eV": 0.0, "band_gap_with_spin_orbit_eV": 0.0, "magnetic_order": "none"}, "notes_on_the_results": {"notes": ["When HSE06 is made self-consistent with spin–orbit coupling, there is still no gap."]}, "run_times": {"this_property": ["HSE06 single point with band energies (11 atoms, 72 k-points, bands at 9 k-points): 56 s on 16 vCPUs (AMD EPYC).", "r²SCAN+SOC single point with band energies (11 atoms, 128 k-points, with a search for the band edges over many further k-points): 51 s on 16 vCPUs (Intel Xeon).", "HSE06+SOC single point with band energies (11 atoms, 72 k-points, bands at 4 k-points): 5.5 min on 32 vCPUs (AMD EPYC).", "Together these used 3.4 vCPU-hours."]}}